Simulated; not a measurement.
{"formula": "CaPd4GaSn2", "space_group": "R-3m", "property": "relaxed structure and formation energy", "method": {"name": "r²SCAN", "program": "dft", "known_error": "On alloys and other crystals with few anions or none in our tests, it missed measured formation enthalpies by 0.05 eV per atom and volumes by 1.5% on average. Its competing phases and elements may have used any of our builds. Put on one zero, their energies agreed within 0.13 meV per atom in nine of ten, but about one magnetic run in fifty ended in another state."}, "notes": ["A learned potential took the relaxation's first steps, and DFT finished it. No distortion of lower symmetry was looked for, except any that an order of spins or orbitals brings, so the crystal may be unstable against one.", "The values with spin–orbit coupling rest on a further run, with no atom moved. All the others leave it out.", "The hull is built from a list of measured and predicted phases of these elements, in the same method. Most of those were relaxed by a learned potential and then loosely by DFT, which in a few left the potential's cell as it was.", "In our tests the cohesive energies of 22 transition metals missed by 0.4 eV per atom on average, and a compound carries its elements' errors in proportion.", "The states at the Fermi level are averaged over about 0.1 eV.", "A label such as Pd1 counts that element's sites, in the structure's order.", "Our list of phases has no other structure of this formula, so none was compared.", "r²SCAN puts grey tin, the reference for Sn, about 0.1 eV per atom too far below white tin, the metal (against the real difference in Mehl et al., arXiv:2010.07168). So a metal's formation energy can be about 0.1 eV too high for each Sn atom, as our fit to measured intermetallics also finds, with a wide scatter. That changes its energy above the hull only where elemental Sn is a competing phase."], "structure": {"cell": {"a": 4.511, "c": 25.833}, "sites": [["Ca", "3a", 0, 0, 0], ["Pd", "6c", 0, 0, 0.1387], ["Pd", "6c", 0, 0, 0.4047], ["Ga", "3b", 0, 0, 0.5], ["Sn", "6c", 0, 0, 0.2482]], "relaxed_in": "r²SCAN", "before_relaxation": {"source": "a calculated one from the Alexandria database", "space_group": "R-3m", "cell": {"a": 4.592, "c": 24.949}, "sites": [["Ca", "3a", 0, 0, 0], ["Pd", "6c", 0, 0, 0.1357], ["Pd", "6c", 0, 0, 0.4001], ["Ga", "3b", 0, 0, 0.5], ["Sn", "6c", 0, 0, 0.2503]]}}, "values": {"formation_energy_eV_per_atom": -0.613, "energy_above_hull_meV_per_atom": 85, "cohesive_energy_eV_per_atom": 4.09, "band_gap_eV": 0.0, "states_at_fermi_level_per_eV_per_atom": 0.38, "unenhanced_sommerfeld_coefficient_mJ_per_K2_per_mol_of_atoms": 0.9, "density_g_per_cm3": 8.46, "volume_Å3_per_atom": 18.97, "magnetic_order": "none", "formation_energy_with_spin_orbit_eV_per_atom": -0.608, "band_gap_with_spin_orbit_eV": 0.0, "states_at_fermi_level_with_spin_orbit_per_eV_per_atom": 0.38, "dimensions_of_bonding": 3, "is_polar": false, "nearest_neighbours_Å": {"Pd–Ga": 2.46, "Pd–Sn": 2.63, "Ca–Pd": 3.19}, "neighbours": {"Ca": "8 Pd (6 at 3.19 and 2 at 3.58 Å) and 6 Sn at 3.41 Å", "Pd1": "3 Ga at 2.70 Å, 4 Sn (1 at 2.83 and 3 at 2.95 Å), 6 Pd (3 at 2.98 and 3 at 3.13 Å) and 1 Ca at 3.58 Å", "Pd2": "1 Ga at 2.46 Å, 3 Sn at 2.63 Å, 3 Pd at 3.13 Å and 3 Ca at 3.19 Å", "Ga": "8 Pd (2 at 2.46 and 6 at 2.70 Å) [cube]", "Sn": "7 Pd (3 at 2.63, 1 at 2.83 and 3 at 2.95 Å), 3 Ga at 3.35 Å and 3 Ca at 3.41 Å"}, "lowest_mixture_of_other_formulas": [{"formula": "CaPd3Sn2", "space_group": "Pnma", "share_of_atoms": 0.375, "formation_energy_eV_per_atom": -0.701, "structure_is_by_analogy": true}, {"formula": "CaPd6Ga4", "space_group": "P-6m2", "share_of_atoms": 0.344, "formation_energy_eV_per_atom": -0.76, "structure_is_from": "Alexandria"}, {"formula": "PdSn", "space_group": "Pnma", "share_of_atoms": 0.188, "formation_energy_eV_per_atom": -0.503, "structure_is_from": "the Materials Project"}, {"formula": "CaPdSn", "space_group": "Pnma", "share_of_atoms": 0.094, "formation_energy_eV_per_atom": -0.843, "structure_is_from": "the Materials Project"}], "energy_above_that_mixture_meV_per_atom": 85}, "notes_on_the_results": {"notes": ["The formation energy is relative to fcc Ca, fcc Pd (ferromagnetic in r²SCAN, unlike the real metal; the moments lower that metal by about 10 meV per Pd atom), α-Ga and grey Sn.", "No lower state came from starting with parallel spins."]}, "run_times": {"relaxation_and_ground_state": ["The learned potential PET-MAD, first guess at the structure, which DFT may not use (8 atoms): 13 s on 4 vCPUs (Intel Xeon).", "r²SCAN single point, 5 runs (8 atoms): from 6 s (256 k-points, light settings) to 18 s (722 k-points) on 4 vCPUs (AMD EPYC), summing to 59 s.", "r²SCAN relaxation (8 atoms, 256 k-points, 8 steps): 24 s on 4 vCPUs (AMD EPYC).", "r²SCAN relaxation (8 atoms, 722 k-points, 5 steps): 11 s on 16 vCPUs (AMD EPYC).", "r²SCAN single point with band energies (8 atoms, 392 k-points, bands at 156 k-points): 9 s on 16 vCPUs (AMD EPYC).", "r²SCAN single point with density of states (8 atoms, 196 k-points, 1,568-point k-mesh for the density of states): 9 s on 16 vCPUs (Intel Xeon).", "r²SCAN+SOC single point with density of states (8 atoms, 196 k-points, 1,568-point k-mesh for the density of states): 20 s on 16 vCPUs (AMD EPYC).", "Together these used 19 vCPU-minutes."]}}